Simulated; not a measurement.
{"formula": "Bi3O2Se3", "space_group": "I4/mmm", "property": "Seebeck coefficient against doping and temperature", "of": {"carriers": "electrons"}, "method": {"name": "Boltzmann equation at a constant relaxation time, on r²SCAN's bands with spin–orbit coupling and without rVV10", "program": "The DFT code and BoltzTraP2 26.3.1", "known_error": "In our tests on six undoped semimetals at 300 K, it had the wrong sign in four, and missed the measured coefficients by 9 to 177 μV/K. In later tests with the DFT code on ScAs and WSi₂, whose bands overlap by over 1 eV, it had the right signs, and missed their small coefficients by up to 7 μV/K. In our tests on 18 doped crystals with gaps under 1 eV in r²SCAN, it missed 76 measured coefficients by 24 μV/K in the median, and nine in ten by under 100. Our checks add no k-points between the lines that a note describes, so a value can occasionally be off by several times what they show, above all where many bands cross near an edge, as in a supercell."}, "notes": ["The undoped values hang on the gap, and the coefficient above all on the assumption that electrons and holes have the same relaxation time.", "Each mass is that of one parabolic band with as many electrons and the same conductivity or Seebeck coefficient. Those are of the electrons alone, and count the undoped crystal's own among them.", "While one sign of carrier conducts, the coefficient depends on how the relaxation time changes with energy, and not on its length. The second set of values has scattering in proportion to the density of states, which in doped crystals missed measurements by more, nearly always falling short, and sometimes had the wrong sign.", "Doping only moves the Fermi level in the static crystal's bands, which is crude at 10²¹ per cm³. Phonon drag and polarons are left out, and whether the crystal can be so doped or so heated isn't calculated.", "The remaining notes are on the crystal's structure and ground state.", "The ground state's two gaps alone don't show whether spin–orbit coupling has inverted the bands.", "Without spin–orbit coupling, the gap in r²SCAN+rVV10 of a compound of Pb, Bi or Po can be far wider than the real one, as it is in PbTe and Bi₂Te₃.", "With spin–orbit coupling a gap in r²SCAN+rVV10 is usually too narrow, unless the bands are inverted, so it needn't be nearer the real one than the gap without."], "caution": "Some of these results are doubtful; see the notes after them.", "values": {"net_doping_per_cm3": [1e+18, 1e+19, 1e+20, 1e+21], "seebeck_coefficient_microvolt_per_K": {"300 K": [-263, -202, -51, null], "600 K": [-144, -153, -96, null], "900 K": [-107, -112, -118, -82]}, "seebeck_coefficient_with_scattering_by_density_of_states_microvolt_per_K": {"300 K": [-295, -188, -28, null], "600 K": [-181, -167, -61, null], "900 K": [-134, -129, -80, 6]}, "seebeck_coefficient_by_axis_microvolt_per_K": {"a": {"300 K": [-263, -202, -51, null], "600 K": [-145, -153, -96, null], "900 K": [-108, -113, -118, -81]}, "c": {"300 K": [null, null, null, null], "600 K": [null, null, null, null], "900 K": [null, null, null, -144]}}, "conductivity_over_relaxation_time_1e18_per_ohm_m_s": {"300 K": [0.61, 2.2, 15, null], "600 K": [3.8, 4.4, 14, null], "900 K": [8.2, 8.6, 14, 66]}, "conductivity_over_relaxation_time_by_axis_1e18_per_ohm_m_s": {"a": {"300 K": [0.92, 3.3, 23, null], "600 K": [5.7, 6.6, 21, null], "900 K": [12, 13, 22, 99]}, "c": {"300 K": [null, null, null, null], "600 K": [null, null, null, null], "900 K": [null, null, null, 0.52]}}, "undoped_seebeck_coefficient_microvolt_per_K": {"300 K": -250, "600 K": -143, "900 K": -107}, "undoped_seebeck_coefficient_with_scattering_by_density_of_states_microvolt_per_K": {"300 K": -308, "600 K": -182, "900 K": -135}, "undoped_seebeck_coefficient_by_axis_microvolt_per_K": {"a": {"300 K": -250, "600 K": -143, "900 K": -107}, "c": {"300 K": null, "600 K": null, "900 K": null}}, "undoped_conductivity_over_relaxation_time_1e18_per_ohm_m_s": {"300 K": 0.51, "600 K": 3.7, "900 K": 8.2}, "undoped_conductivity_over_relaxation_time_by_axis_1e18_per_ohm_m_s": {"a": {"300 K": 0.76, "600 K": 5.6, "900 K": 12}, "c": {"300 K": null, "600 K": null, "900 K": null}}, "undoped_carriers_of_each_sign_per_cm3": {"300 K": 2.1e+18, "600 K": 1.9e+19, "900 K": 5.1e+19}, "fermi_level_above_the_conduction_band_bottom_eV": {"300 K": [-0.04, 0.0, 0.13, null], "600 K": [-0.02, 0.0, 0.12, null], "900 K": [0.01, 0.02, 0.11, 0.48]}, "conductivity_mass_in_electron_masses": {"300 K": [0.13, 0.13, 0.18, null], "600 K": [0.17, 0.17, 0.2, null], "900 K": [0.21, 0.21, 0.23, 0.43]}, "seebeck_mass_in_electron_masses": {"300 K": [0.5, 0.48, 0.37, null], "600 K": [0.42, 0.41, 0.38, null], "900 K": [0.41, 0.41, 0.41, 0.95]}, "highest_power_factor_over_relaxation_time_1e10_W_per_m_K2_s": {"300 K": 9.3, "600 K": 24, "900 K": 44}, "doping_at_that_power_factor_per_cm3": {"300 K": 2e+19, "600 K": 1e+21, "900 K": 1e+21}, "seebeck_coefficient_at_that_power_factor_microvolt_per_K": {"300 K": -168, "600 K": -61, "900 K": -82}, "with_a_coefficient_of_at_least_100_microvolt_per_K": {"highest_power_factor_over_relaxation_time_1e10_W_per_m_K2_s": {"600 K": 15, "900 K": 21}, "doping_at_that_power_factor_per_cm3": {"600 K": 5e+19, "900 K": 2e+20}, "seebeck_coefficient_at_that_power_factor_microvolt_per_K": {"600 K": -129, "900 K": -100}}, "gap_of_these_bands_eV": 0.14}, "structure": {"cell": {"a": 4.017, "c": 44.73}, "sites": [["Bi", "4e", 0, 0, 0.0579], ["Bi", "4e", 0, 0, 0.2049], ["Bi", "4e", 0, 0, 0.3869], ["O", "8g", 0, 0.5, 0.0856], ["Se", "4e", 0, 0, 0.146], ["Se", "4e", 0, 0, 0.2825], ["Se", "4e", 0, 0, 0.4738]], "relaxed_in": "r²SCAN+rVV10", "starting_structure": "a calculated one, made by putting other elements into a structure from the Materials Project or the Crystallography Open Database and relaxing it with the learned potential PET-OMat"}, "ground_state": {"method": "r²SCAN+rVV10", "program": "dft", "energy_above_hull_meV_per_atom": 39, "magnetic_order": "none"}, "notes_on_the_results": {"notes": ["The undoped crystal's own electrons and holes change the coefficient by 10 μV/K or more up to 10¹⁸ per cm³ at 300 K, up to 10¹⁹ at 600 K and up to 10²⁰ at 900 K, and the second set's often at heavier doping and lower temperature too. Those values hang on the gap, and on giving electrons and holes the same relaxation time. r²SCAN usually makes a gap too narrow.", "The bands have a gap of 0.14 eV, against a gap of 0.61 eV without spin–orbit coupling. A narrow gap or an overlap can change much with the method, and these results with it.", "The sums count the calculated bands' states within 1.2 eV of the band edges, with BoltzTraP2's limit on the Fermi function's argument (fd._FD_XMAX) set to 60. For the second set, our script finds the mean squared velocity at each energy in bins of 0.005 meV, on up to eight randomly shifted k-meshes.", "BoltzTraP2 interpolated the bands from 1,133 k-points that symmetry leaves distinct, and misses further points near the edges by about 1 meV. The crystal's lattice planes lie up to 22.4 Å apart, so each k-point near a band edge was put on a line of 16 across the zone, at right angles to those planes. As a check, the sums were repeated with lines of half as many, and with a Fourier series that is smoother from one line to the next, and on a coarser mesh of the interpolated bands, each time with other random shifts. That changes the given tables of Seebeck coefficients and conductivities by 2% or less, with a coefficient's size taken as at least 86 μV/K and at most 500. Any that it changes by over 5%, or doesn't give, is null, as is an axis's coefficient wherever its conductivity is. So is any mass or power factor that rests on one, or itself changes by over 10%, or whose best doping isn't settled.", "A Seebeck coefficient is also null where the Fermi level would lie over 0.5 eV beyond the gap, which wasn't calculated.", "The values without an axis are for grains of all orientations side by side. It can conduct under 5% as well along c as it does at best, so the coefficient there is of little use, and a few carriers of the other sign can set it.", "The highest power factor is sought among the dopings of 10¹⁷ to 10²¹ per cm³ that give the coefficient the carriers' own sign, and leave the Fermi level within 0.5 eV of the gap. At 600 and 900 K it is still rising at one of those limits. At 600 and 900 K its coefficient is under 100 μV/K in size, so the carriers' own conduction of heat would leave a poor thermoelectric."]}, "run_times": {"this_property": ["r²SCAN single point, 2 runs (16 atoms): 11 s (49 k-points) and 18 s (121 k-points) on 4 vCPUs (AMD EPYC).", "r²SCAN single point with band energies, 2 runs (16 atoms, 81 k-points): 10 s (bands at 40 k-points) and 11 s (bands at 61 k-points) on 16 vCPUs (AMD EPYC).", "r²SCAN single point with band energies, 4 runs (16 atoms, 81 k-points): from 19 s (bands at 26 k-points) to 23 s (bands at 20 k-points) on 4 vCPUs (AMD EPYC), summing to 87 s.", "r²SCAN+SOC single point with band energies (16 atoms, 49 k-points, bands at 21 k-points): 77 s on 4 vCPUs (Intel Xeon).", "r²SCAN+SOC single point with band energies, 3 runs (16 atoms, 49 k-points): from 35 s (bands at 68 k-points) to 52 s (bands at 132 k-points) on 16 vCPUs (AMD EPYC), summing to 2.3 min.", "r²SCAN+SOC single point with band energies, 5 runs (16 atoms, 49 k-points): from 1.9 min to 6.0 min (both of those: bands at 165 k-points) on 16 vCPUs (Intel Xeon), summing to 20 min.", "BoltzTraP2, band interpolation and Boltzmann transport, 4 runs (16 atoms, 12 bands): from 18 s (617 irreducible k-points) to 63 s (1,133 irreducible k-points) on 4 vCPUs (AMD EPYC), summing to 3.3 min.", "Together these used 6.4 vCPU-hours."]}}